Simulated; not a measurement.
{"molecule": "Ta(NMe2)5", "what": "How pentakis(dimethylamido)tantalum (PDMAT) ionises, takes up an electron and breaks into ions, in the gas", "formula": "C10H30N5Ta", "ligands": {"NMe2": "dimethylamido"}, "about": "Each species is calculated as one molecule in vacuum, in its lowest form found. Molecules are chosen to fill series, and some have never been made.", "series": ["The ions of TaX5, in the gas", "The ions of TaCl₅₋ₙ(NMe2)ₙ, in the gas", "The ions of Ta(NMe2)ₙ, in the gas", "Ions by the loss of X from TaX5, in the gas", "Ions by the loss of NMe2 from Ta(NMe2)ₙ, in the gas"], "method": {"program": "PySCF 2.15.1, with density fitting. Our own code converges most of its orbitals, by direct minimisation, moves the atoms, and does some of its sums in a faster order.", "structures": "Relaxed in ωB97X-D3(BJ) and def2-TZVP (def2-SVP on C and H past 12 atoms), with core potentials beyond Kr, and with diffuse s and p functions for an anion. Differences of its forces gave the harmonic vibrations. Hirshfeld's charges and spins rest on spherical, spin-restricted Hartree–Fock atoms in their ground configurations, with fractional fillings.", "search": "A neutral's shapes, conformers and spins were searched with the learned potential OrbMol-v2, and then with DFT. Each ion was relaxed in its likely spins, first in def2-SVP, from the neutral's structure, from forms that the potential proposed and, with up to 8 atoms, from stretched and bent ones. NMe2⁺ also started with a hydrogen moved on to the radical's N, O or S. An ion is given in the lowest form that any start reached, even if its bonds changed. Other isomers weren't searched for, and may lie lower.", "energies": "Differences of single points on those structures, with all electrons and scalar relativity (X2C), in x2c-TZVPPall with diffuse s, p and d functions (on H, x2c-TZVPall with a diffuse s). Each electronic state is the lowest found in ωB97X-D3(BJ), and the other methods start from it. Open shells are unrestricted, and so is a singlet where that was found to lower it. The main method is ωB97M-V, whose VV10 term is added after convergence, and B2GP-PLYP is a double hybrid. Each species has the spin that is lowest in ωB97M-V, unless all three other functionals put another lower. PBE0, and r²SCAN more so, tend to spread a hole or an extra electron too widely, which makes such ions too stable. An anion counts only if it holds its electron, in ωB97M-V and at its own structure, since the energy of one that doesn't depends on the basis.", "shared_terms": "Every method's value includes the same spin–orbit shift, from two-component X2C with Boettger's screening, in a split-valence basis, with 30% exact and 70% non-collinear Slater exchange, whose spin part is scaled where a transition metal's spin would otherwise change. In tests that scaling itself lowered a state by up to 0.14 eV (2% of an ionisation energy), and which states had it isn't recorded. The shift can also miss much of a degenerate level's lowering, which matters most in small radicals of heavy metals. Adiabatic values and thresholds are for 0 K, with the same unscaled zero-point energies. Vertical ones have none. An affinity is positive where the anion lies below the neutral.", "neutrals_whose_search_was_refined_in_PBE0-D3(BJ)_in_dft": ["Ta(NMe2)5", "Ta(NMe2)4", "NMe2"]}, "checks_against_measurements": ["On 24 measured vertical ionisation energies of transition metals' compounds (d⁰ and d¹⁰ halides and oxides, metallocenes and two carbonyls), ωB97M-V is off by a mean of 0.22 eV (2.3%), which passes the limit of 5% that was set beforehand, as do its trends. It had no case like this one, so this counts as unchecked.", "On 23 measured adiabatic ionisation energies of transition metals' compounds (small oxides, carbonyls, Cp compounds and three monofluorides), ωB97M-V is off by a mean of 0.22 eV (2.9%), which passes the limit of 5% that was set beforehand, as do its trends. It had no case like this one, so this counts as unchecked.", "On 36 measured adiabatic electron affinities of transition metals' compounds (mostly oxides and carbonyls, with only two halides), ωB97M-V is off by a mean of 0.20 eV (9.8%), which passes the limit of 12% that was set beforehand, as do its trends. It had no case like this one, so this counts as unchecked.", "On 14 measured vertical detachment energies (two thirds of them of metal halides' closed-shell anions), ωB97M-V is off by a mean of 0.13 eV (2.7%), but that is too few to judge. It gave no value for 1 more. Its mean signed error is -2.0%, and its largest is 0.22 eV. Its differences between related molecules are 17% off, and 5 of the 5 that are clearly not zero have the right sign. The other methods' mean errors are PBE0-D3(BJ) 11.1% on 14, r²SCAN-D4 15.0% on 14, B2GP-PLYP-D3(BJ) 5.4% on 14, CCSD(T) 1.2% on 14.", "On 16 measured thresholds of dissociative ionisation (of halomethanes, three hydrides and three carbonyls), ωB97M-V is off by a mean of 0.25 eV (2.1%), which passes the limit of 3% that was set beforehand, as do its trends. It had no case like this one, so this counts as unchecked.", "Vertical affinities and the other thresholds have no check of their own."], "check_of_the_search": "120 of these molecules, of up to 25 atoms, were drawn at random and calculated again from other starts, with twice the search. Of 63 main-group ones, 59 kept their ionisation energies and adiabatic affinity within 0.05 eV (about 0.5% of an ionisation energy), and in 1 a value changed by over 0.2 eV or only one search found the ion. Of 57 with a transition metal, 54 kept their ionisation energies and adiabatic affinity within 0.05 eV (about 0.5% of an ionisation energy), and in none a value changed by over 0.2 eV or only one search found the ion.", "check_in_a_second_code": "Psi4 1.11 repeated ωB97M-V's single points for 56 small molecules drawn at random, from its own first guess and with no search for the electronic state. Of 99 adiabatic ionisation energies and affinities, 88 agree within 0.02 eV (about 0.2% of an ionisation energy, or 1% of an affinity), and 9 differ by over 0.1 eV. In 8 of those Psi4's total energies are the higher, as they would be if it stopped in a higher state. The median difference is 0.3 meV. ", "ionisation": {"vertical_ionisation_energy": {"eV": {"ωB97M-V": 7.14, "PBE0-D3(BJ)": 6.69, "r²SCAN-D4": 6.39, "B2GP-PLYP-D3(BJ)": 7.03}, "agreement": "They agree on its sign, and span 0.75 eV (11% of ωB97M-V's).", "of_which_eV": {"spin–orbit": 0.0}}, "adiabatic_ionisation_energy": {"eV": {"ωB97M-V": 6.26, "PBE0-D3(BJ)": 6.03, "r²SCAN-D4": 5.96, "B2GP-PLYP-D3(BJ)": 6.17}, "agreement": "They agree on its sign, and span 0.30 eV (5% of ωB97M-V's).", "of_which_eV": {"zero-point": -0.02, "spin–orbit": -0.01}}, "the_ion's_relaxation_from_the_neutral's_structure_in_ωB97M-V_eV": -0.85, "the_orbital_that_is_emptied_in_ωB97M-V": {"percent_on": {"N 2p": 77, "H 1s": 16}, "rms_radius_Å": 2.3, "without_that_electron_it_is_a": "doublet"}}, "attachment": {"adiabatic_electron_affinity": {"eV": {"ωB97M-V": -0.06, "PBE0-D3(BJ)": -0.21, "r²SCAN-D4": -0.26, "B2GP-PLYP-D3(BJ)": -0.37}, "agreement": "They agree on its sign, and span 0.31 eV (517% of ωB97M-V's).", "of_which_eV": {"zero-point": 0.15, "spin–orbit": 0.0}}, "anion's_vertical_detachment_energy": {"eV": {"ωB97M-V": 0.49, "PBE0-D3(BJ)": 0.32, "r²SCAN-D4": 0.23, "B2GP-PLYP-D3(BJ)": 0.13}, "agreement": "They agree on its sign, and span 0.36 eV (73% of ωB97M-V's).", "of_which_eV": {"spin–orbit": 0.03}}, "the_extra_electron's_orbital_in_the_relaxed_anion_in_ωB97M-V": {"percent_on": {"Ta 5d": 78, "N 2p": 12}, "rms_radius_Å": 1.8, "without_that_electron_it_is_a": "singlet"}, "notes": ["At the neutral's structure, Ta(NMe2)5⁻ isn't bound in these calculations, so no vertical affinity is given.", "In ωB97M-V the anion lies above the neutral and a free electron, so it's at best metastable."]}, "breaking": {"a_threshold_is": "The least energy that an electron has to bring, for two parts at rest in their lowest forms. An ion can appear later than that, since no barrier or rate of breaking is calculated, and attachment happens only at the molecule's resonances, which aren't calculated either. A negative threshold means that the step gives out energy. To break a bond into neutrals or an ion pair, an electron usually has to excite the molecule first, which can take several eV more than the energy given. Only the breaks that are listed were calculated, and another, such as one within a ligand or the loss of H2 or HX, may need less.", "breaks": [{"parts": [{"species": "Ta(NMe2)4", "name": "tetrakis(dimethylamido)tantalum", "spins": {"Ta(NMe2)4": "doublet", "Ta(NMe2)4⁺": "singlet", "Ta(NMe2)4⁻": "singlet"}, "in_ωB97M-V_eV": {"adiabatic ionisation energy": 4.42, "adiabatic electron affinity": -0.28}}, {"species": "NMe2", "name": "dimethylaminyl radical", "spins": {"NMe2": "doublet", "NMe2⁺": "singlet", "NMe2⁻": "singlet"}, "in_ωB97M-V_eV": {"adiabatic ionisation energy, to NMe2⁺ (rearranged)": 5.76, "adiabatic electron affinity": 0.47}, "notes": ["NMe2⁺ has 1 stretched or broken C–H bond (1.97 Å) and 1 new N–H contact at a bonding distance (1.02 Å).", "In the search's def2-SVP, the lowest form with the neutral's bonds is a triplet 3.2 eV higher, which may not be a minimum."]}], "thresholds": [{"bond dissociation energy at 0 K": "Ta(NMe2)5 → Ta(NMe2)4 + NMe2", "eV": {"ωB97M-V": 2.83, "PBE0-D3(BJ)": 2.71, "r²SCAN-D4": 2.8, "B2GP-PLYP-D3(BJ)": 3.05}, "agreement": "They agree on its sign, and span 0.34 eV (12% of ωB97M-V's).", "of_which_eV": {"zero-point": -0.2, "spin–orbit": -0.01}}, {"dissociative ionisation": "e⁻ + Ta(NMe2)5 → Ta(NMe2)4⁺ + NMe2 + 2 e⁻", "eV": {"ωB97M-V": 7.25, "PBE0-D3(BJ)": 7.01, "r²SCAN-D4": 6.98, "B2GP-PLYP-D3(BJ)": 7.19}, "agreement": "They agree on its sign, and span 0.27 eV (4% of ωB97M-V's).", "of_which_eV": {"zero-point": -0.12, "spin–orbit": -0.02}, "dissociation_energy_of_Ta(NMe2)5⁺_into_these_in_ωB97M-V_eV": 0.99}, {"dissociative ionisation": "e⁻ + Ta(NMe2)5 → Ta(NMe2)4 + NMe2⁺ (rearranged) + 2 e⁻", "eV": {"ωB97M-V": 8.59, "PBE0-D3(BJ)": 8.6, "r²SCAN-D4": 8.79, "B2GP-PLYP-D3(BJ)": 8.78}, "agreement": "They agree on its sign, and span 0.20 eV (2% of ωB97M-V's).", "of_which_eV": {"zero-point": -0.06, "spin–orbit": -0.01}, "dissociation_energy_of_Ta(NMe2)5⁺_into_these_in_ωB97M-V_eV": 2.33}, {"dissociative attachment": "e⁻ + Ta(NMe2)5 → Ta(NMe2)4⁻ + NMe2", "eV": {"ωB97M-V": 3.11, "PBE0-D3(BJ)": 3.21, "r²SCAN-D4": 3.11, "B2GP-PLYP-D3(BJ)": 3.36}, "agreement": "They agree on its sign, and span 0.25 eV (8% of ωB97M-V's).", "of_which_eV": {"zero-point": -0.23, "spin–orbit": 0.03}, "dissociation_energy_of_Ta(NMe2)5⁻_into_these_in_ωB97M-V_eV": 3.05}, {"dissociative attachment": "e⁻ + Ta(NMe2)5 → Ta(NMe2)4 + NMe2⁻", "eV": {"ωB97M-V": 2.37, "PBE0-D3(BJ)": 2.32, "r²SCAN-D4": 2.4, "B2GP-PLYP-D3(BJ)": 2.58}, "agreement": "They agree on its sign, and span 0.26 eV (11% of ωB97M-V's).", "of_which_eV": {"zero-point": -0.28, "spin–orbit": -0.01}, "dissociation_energy_of_Ta(NMe2)5⁻_into_these_in_ωB97M-V_eV": 2.31}, {"ion pair": "e⁻ + Ta(NMe2)5 → Ta(NMe2)4⁺ + NMe2⁻ + e⁻", "eV": {"ωB97M-V": 6.79, "PBE0-D3(BJ)": 6.62, "r²SCAN-D4": 6.58, "B2GP-PLYP-D3(BJ)": 6.73}, "agreement": "They agree on its sign, and span 0.21 eV (3% of ωB97M-V's).", "of_which_eV": {"zero-point": -0.2, "spin–orbit": -0.02}}]}], "notes": ["In ωB97M-V the lowest dissociative ionisation here is e⁻ + Ta(NMe2)5 → Ta(NMe2)4⁺ + NMe2 + 2 e⁻, at 7.25 eV. It's the lowest in the other methods too.", "In ωB97M-V the lowest dissociative attachment here is e⁻ + Ta(NMe2)5 → Ta(NMe2)4 + NMe2⁻, at 2.37 eV. It's the lowest in the other methods too."]}, "structures": [{"species": "Ta(NMe2)5", "spin": "singlet", "in_ωB97X-D3(BJ)": {"parts": [{"part": "Ta", "count": 1, "Hirshfeld_charge_e": 0.73}, {"part": "NMe2", "count": 2, "distances_Å": {"Ta–N": 2.024}, "Hirshfeld_charge_e": -0.15}, {"part": "NMe2", "count": 2, "distances_Å": {"Ta–N": 2.04}, "Hirshfeld_charge_e": -0.16}, {"part": "NMe2", "count": 1, "distances_Å": {"Ta–N": 1.989}, "Hirshfeld_charge_e": -0.11}], "angles_degrees": {"N–Ta–N": [86, 87, 100, 111, 138, 161]}, "zero_point_energy_eV": 11.243, "atoms_Å": "Ta 0.000 0.000 0.000; C 0.904 2.557 1.521; N 0.344 1.968 0.325; C -0.032 2.975 -0.646; H 1.767 3.211 1.288; H 1.248 1.774 2.214; H 0.161 3.182 2.059; H -0.502 2.516 -1.527; H -0.750 3.713 -0.235; H 0.856 3.541 -0.991; C -1.655 -1.623 2.072; N -0.631 -1.610 1.051; C -0.018 -2.913 0.888; H -2.155 -0.645 2.131; H -1.235 -1.849 3.074; H -2.427 -2.391 1.866; H -0.762 -3.658 0.540; H 0.415 -3.300 1.832; H 0.793 -2.876 0.147; C 2.963 0.326 0.234; N 1.828 -0.360 0.832; C 2.207 -0.976 2.084; H 3.363 1.118 0.897; H 3.790 -0.382 0.028; H 2.681 0.801 -0.717; H 1.328 -1.392 2.591; H 2.945 -1.790 1.936; H 2.677 -0.241 2.769; C 1.455 -1.399 -2.292; N 0.395 -0.490 -1.887; C -0.340 0.016 -3.035; H 2.162 -0.902 -2.984; H 1.043 -2.284 -2.814; H 2.023 -1.747 -1.419; H -1.159 0.674 -2.714; H -0.779 -0.812 -3.624; H 0.322 0.591 -3.711; C -2.722 1.616 0.380; N -1.962 0.527 -0.191; C -2.850 -0.465 -0.776; H -2.062 2.305 0.922; H -3.266 2.191 -0.396; H -3.485 1.244 1.095; H -3.545 -0.891 -0.026; H -3.466 -0.021 -1.582; H -2.279 -1.300 -1.209"}}, {"species": "Ta(NMe2)5⁺", "spin": "doublet", "⟨S²⟩_in_ωB97M-V": 0.76, "starts_relaxed": {"by the learned potential": 36, "by DFT": 2}, "in_ωB97X-D3(BJ)": {"parts": [{"part": "Ta", "count": 1, "Hirshfeld_charge_e": 0.74, "Hirshfeld_spin": -0.03}, {"part": "NMe2", "count": 3, "distances_Å": {"Ta–N": 1.971}, "Hirshfeld_charge_e": -0.02, "Hirshfeld_spin": 0.0}, {"part": "NMe2", "count": 1, "distances_Å": {"Ta–N": 2.323}, "Hirshfeld_charge_e": 0.26, "Hirshfeld_spin": 0.88}, {"part": "NMe2", "count": 1, "distances_Å": {"Ta–N": 1.965}, "Hirshfeld_charge_e": 0.07, "Hirshfeld_spin": 0.15}], "angles_degrees": {"N–Ta–N": [79, 86, 93, 98, 119, 172]}, "zero_point_energy_eV": 11.223, "atoms_Å": "Ta 0.000 0.000 0.000; C 1.866 2.390 0.813; N 0.862 1.773 -0.035; C 0.431 2.664 -1.110; H 2.762 2.668 0.229; H 2.173 1.701 1.611; H 1.478 3.313 1.280; H -0.331 2.178 -1.742; H -0.010 3.590 -0.703; H 1.280 2.942 -1.758; C -1.822 -2.441 1.311; N -0.833 -2.148 0.301; C -0.087 -3.313 -0.111; H -2.307 -1.521 1.657; H -1.357 -2.960 2.168; H -2.586 -3.124 0.897; H -0.767 -4.039 -0.593; H 0.353 -3.820 0.766; H 0.707 -3.037 -0.814; C 2.294 -1.249 1.500; N 1.005 -0.583 1.585; C 0.532 -0.362 2.942; H 3.072 -0.675 2.032; H 2.251 -2.258 1.948; H 2.606 -1.355 0.449; H -0.430 0.174 2.933; H 0.386 -1.320 3.473; H 1.255 0.240 3.519; C 1.900 -0.264 -2.332; N 0.598 -0.619 -1.773; C -0.235 -1.328 -2.736; H 1.786 0.359 -3.236; H 2.463 -1.171 -2.614; H 2.498 0.299 -1.602; H -1.200 -1.612 -2.294; H 0.260 -2.250 -3.089; H -0.440 -0.698 -3.620; C -2.200 1.798 1.022; N -1.858 0.615 0.237; C -3.015 0.069 -0.460; H -1.309 2.215 1.511; H -2.640 2.584 0.383; H -2.938 1.546 1.805; H -3.817 -0.201 0.250; H -3.430 0.803 -1.172; H -2.748 -0.836 -1.025"}}, {"species": "Ta(NMe2)5⁻", "spin": "doublet", "⟨S²⟩_in_ωB97M-V": 0.75, "starts_relaxed": {"by the learned potential": 36, "by DFT": 2}, "in_ωB97X-D3(BJ)": {"parts": [{"part": "Ta", "count": 1, "Hirshfeld_charge_e": 0.64, "Hirshfeld_spin": 0.75}, {"part": "NMe2", "count": 2, "distances_Å": {"Ta–N": 2.126}, "Hirshfeld_charge_e": -0.35, "Hirshfeld_spin": 0.07}, {"part": "NMe2", "count": 2, "distances_Å": {"Ta–N": 2.085}, "Hirshfeld_charge_e": -0.32, "Hirshfeld_spin": 0.02}, {"part": "NMe2", "count": 1, "distances_Å": {"Ta–N": 2.053}, "Hirshfeld_charge_e": -0.3, "Hirshfeld_spin": 0.08}], "angles_degrees": {"N–Ta–N": [89, 93, 112, 137, 174]}, "zero_point_energy_eV": 11.096, "atoms_Å": "Ta 0.000 0.000 0.000; C 1.308 -2.749 0.912; N 1.042 -1.844 -0.177; C 1.309 -2.496 -1.434; H 2.385 -3.037 0.993; H 1.005 -2.304 1.870; H 0.744 -3.705 0.804; H 1.045 -1.837 -2.277; H 2.383 -2.773 -1.554; H 0.739 -3.448 -1.561; C -2.259 2.027 -0.885; N -1.125 1.803 -0.026; C -0.702 3.047 0.564; H -3.154 2.394 -0.328; H -2.551 1.095 -1.395; H -2.064 2.794 -1.674; H -0.497 3.824 -0.210; H 0.228 2.911 1.135; H -1.464 3.491 1.251; C 2.591 0.390 -1.694; N 1.214 0.788 -1.501; C 0.906 1.898 -2.370; H 2.866 -0.412 -0.997; H 3.284 1.245 -1.527; H 2.788 0.025 -2.729; H 1.047 1.634 -3.443; H -0.129 2.229 -2.236; H 1.567 2.775 -2.177; C 0.044 1.029 2.935; N 0.765 0.376 1.868; C 2.098 0.027 2.296; H -0.972 1.296 2.610; H -0.051 0.366 3.825; H 0.543 1.961 3.290; H 2.107 -0.654 3.179; H 2.678 0.930 2.592; H 2.648 -0.471 1.485; C -2.966 -0.576 0.777; N -1.786 -1.071 0.103; C -2.001 -2.439 -0.301; H -2.802 0.444 1.151; H -3.860 -0.555 0.113; H -3.234 -1.221 1.644; H -2.224 -3.101 0.568; H -1.117 -2.844 -0.806; H -2.867 -2.534 -0.994"}}], "run_times": ["ωB97X-D3(BJ) relaxations of a neutral species, with its vibrations, and its single points in four functionals and with spin–orbit coupling, and its ions at that structure, its Hartree–Fock orbitals and its dipole in small fields, in PySCF (46 atoms): 5,022 s on 32 vCPUs (AMD EPYC).", "search over the ions' shapes, conformers and spins, with the learned potential OrbMol-v2, 3 runs (9 to 46 atoms): 78 to 896 s each on 4 vCPUs (AMD EPYC).", "ωB97X-D3(BJ) relaxations of a cation, with its vibrations, and its single points in four functionals and with spin–orbit coupling, in PySCF (46 atoms): 5,339 s on 32 vCPUs (AMD EPYC).", "ωB97X-D3(BJ) relaxations of an anion, with its vibrations, and its single points in four functionals and with spin–orbit coupling, in PySCF (46 atoms): 13,678 s on 32 vCPUs (AMD EPYC).", "ωB97X-D3(BJ) relaxations of a neutral species, with its vibrations, and its single points in four functionals and with spin–orbit coupling, and its ions at that structure, its Hartree–Fock orbitals and its dipole in small fields, in PySCF (37 atoms): 5,043 s on 16 vCPUs (AMD EPYC).", "ωB97X-D3(BJ) relaxations of a cation, with its vibrations, and its single points in four functionals and with spin–orbit coupling, in PySCF (37 atoms): 3,227 s on 16 vCPUs (Intel Xeon).", "ωB97X-D3(BJ) relaxations of an anion, with its vibrations, and its single points in four functionals and with spin–orbit coupling, in PySCF (37 atoms): 6,706 s on 16 vCPUs (AMD EPYC).", "ωB97X-D3(BJ) relaxations of a neutral species, with its vibrations, and its single points in four functionals and with spin–orbit coupling, and its ions at that structure, its Hartree–Fock orbitals and its dipole in small fields, in PySCF (9 atoms): 333 s on 4 vCPUs (AMD EPYC).", "ωB97X-D3(BJ) relaxations of a cation, with its vibrations, and its single points in four functionals and with spin–orbit coupling, in PySCF (9 atoms): 185 s on 4 vCPUs (Intel Xeon).", "ωB97X-D3(BJ) relaxations of an anion, with its vibrations, and its single points in four functionals and with spin–orbit coupling, in PySCF (9 atoms): 236 s on 4 vCPUs (AMD EPYC)."]}